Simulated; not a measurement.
{"formula": "Ni3Pt", "space_group": "P6_3/mmc", "property": "magnetic moments under pressure", "method": {"name": "r²SCAN, from cells of slightly less and more volume with the shape and atoms relaxed, at 0 K", "program": "dft", "known_error": "In our tests of r²SCAN on three strongly magnetic metals, the net moment's fall with pressure was within 12% of the measured one in two of them, but three times too small in YFe₂, and in 29 crystals whose d ln m/d ln V was 1 or more, another meta-GGA found no magnetic order in half, and typically differed by a factor of two in the rest."}, "notes": ["The values leave out spin–orbit coupling.", "The remaining notes are on the crystal's structure and ground state.", "r²SCAN can give a metal moments that are too large, or that the real one lacks, and can choose the wrong order."], "values": {"log_moment_slope_with_log_volume": 1.23, "hydrostatic_bulk_modulus_GPa": 200}, "structure": {"cell": {"a": 5.144, "c": 4.168}, "sites": [["Ni", "6h", 0.837, 0.674, 0.25], ["Pt", "2c", "1/3", "2/3", 0.25]], "relaxed_in": "r²SCAN", "starting_structure": "a calculated one from the Alexandria database"}, "ground_state": {"method": "r²SCAN", "program": "dft", "energy_above_hull_meV_per_atom": 33, "magnetic_order": "ferromagnetic"}, "notes_on_the_results": {"notes": ["With 2% less and more volume (steps of 0.02 in ln V), and the shape and atoms relaxed, in the same magnetic order, the pressure changes by +4.20 and −3.81 GPa, which is a bulk modulus of 200 GPa. Each 1% of volume changes a by 0.34% and c by 0.33%.", "The integral of the spin density's size, which is 0.83 μB per atom, changes by −2.59% when squeezed and by +2.32% when stretched, so d ln m/d ln V is 1.23. The net moment changes by −0.074 and +0.066 μB per formula unit.", "The remaining notes are on the crystal's structure and ground state.", "The crystal lies 33 meV per atom above another structure of this formula, one from the Materials Project in space group Pm-3m."]}, "run_times": {"this_property": ["r²SCAN relaxation in a fixed cell, 5 runs (8 atoms, 1,200 k-points, spin-polarised): from 12 s (1 step) to 22 s (3 steps) on 16 vCPUs (AMD EPYC), summing to 88 s."]}}